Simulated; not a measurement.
{"formula": "SrCaTe2", "space_group": "R-3m", "property": "large polarons", "method": {"name": "r²SCAN+rVV10, by Fröhlich's model and Feynman's solution of it, from the band masses, the Born charges and the vibrations at Γ, with the response to a field in r²SCAN", "program": "dft", "known_error": "In our tests on six simple semiconductors and halides, the electrons' coupling lay within 20% of the value that follows from measurements in five (listed by Devreese, arXiv:cond-mat/0004497) and was half of it in CuCl (whose measured phonon we took from memory), and holes, edges of d or f bands and compounds of Pb, Bi or Po weren't tested."}, "notes": ["Spin–orbit coupling is left out. Where an edge is made of the levels of Te, other than s levels, it can change that carrier's mass severalfold, and the other values change with the mass.", "Masses are in electron masses, at the polar phonons' energy from each band edge, and α is the Fröhlich coupling. The model leaves out short-range forces, which can trap a carrier whatever its α.", "Here k is in the reciprocal vectors of the cell that is given.", "The remaining notes are on the crystal's structure and ground state.", "The gap in r²SCAN+rVV10 is typically 20 to 30% too narrow, by our tests.", "With spin–orbit coupling a gap in r²SCAN+rVV10 is usually too narrow, so it needn't be nearer the real one than the gap without."], "structure": {"cell": {"a": 4.599, "c": 22.555}, "sites": [["Sr", "3a", 0, 0, 0], ["Ca", "3b", 0, 0, 0.5], ["Te", "6c", 0, 0, 0.2458]], "relaxed_in": "r²SCAN+rVV10", "starting_structure": "a calculated one from the Alexandria database"}, "values": {"electron_frohlich_coupling": 1.25, "electron_polaron_binding_meV": 31, "electron_polaron_mass_m_e": 0.46, "hole_frohlich_coupling": 1.39, "hole_polaron_binding_meV": 34, "hole_polaron_mass_m_e": 0.68, "mean_longitudinal_polar_phonon_meV": 24}, "ground_state": {"method": "r²SCAN+rVV10", "program": "dft", "energy_above_hull_meV_per_atom": 6, "magnetic_order": "none"}, "notes_on_the_results": {"notes": ["ε∞ is 5.65 and ε₀ is 10.7, and 1/ε∞ − 1/ε₀, as a mean over directions, is 0.0834. The longitudinal polar modes that screen most lie between 21 and 27 meV.", "Electrons, at the zone-boundary point k = (0, 0.5, 1): the conductivity mass is 0.35, and α uses ⟨√m⟩² = 0.40. Summed over the polar modes, α is 1.25, and with a mean phonon of 24 meV the length √(ħ/2mω) is 20.0 Å. The polaron is bound by 30.6 meV, and its mass is 0.46. With the band's anisotropy, the coupling is taken to add to the polaron's mass as α = 1.44 would in a round band. By direction and band, the masses run from about 0.26 to 1.3 or more, so one mass stands for them only roughly.", "Holes, at Γ: the conductivity mass is 0.52, and α uses ⟨√m⟩² = 0.49, over 3 bands. Summed over the polar modes, α is 1.39, and with a mean phonon of 24 meV the length √(ħ/2mω) is 18.1 Å. The polaron is bound by 33.9 meV, and its mass is 0.68. By direction and band, the masses run from about 0.18 to 0.79 or more, so one mass stands for them only roughly."]}, "run_times": {"this_property": ["r²SCAN+rVV10 finite-difference Γ-point phonons with their ground state (4 atoms, 108 k-points): 13 s on 16 vCPUs (AMD EPYC).", "r²SCAN DFPT permittivity and Born charges with their ground state (4 atoms, 108 k-points, further k-points of its own for the field's response): 34 s on 4 vCPUs (AMD EPYC).", "r²SCAN+rVV10 single point with band energies, 2 runs (4 atoms, 64 k-points): 7 s (bands at 56 k-points) and 10 s (bands at 98 k-points) on 4 vCPUs (AMD EPYC).", "Together these used 6.9 vCPU-minutes."]}}